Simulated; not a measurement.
{"formula": "Ba2OsO6", "space_group": "Fm-3m", "property": "refractive index and optical absorption", "method": {"name": "r²SCAN by independent particles, moved to HSE06's gap, without excitons, local fields, phonons or spin–orbit coupling", "program": "dft", "known_error": "In our tests on 54 crystals with direct gaps over 1.2 eV, it missed the refractive index measured below the gap by 3% on average, while Abbe numbers were about a quarter too high, and absorption near the edge was often only half the measured."}, "notes": ["If p, d or f levels of Os form a band edge, spin–orbit coupling mixes them, which can brighten a weak or forbidden transition, though not one that parity forbids.", "The onsets share the error of HSE06's gap. In our tests on 13 compounds of Ru, Rh or Os without moments, to which it gave under 2.3 eV, HSE06's gap was always wider than the measured one, by 0.35 eV on average.", "The remaining notes are on the crystal's structure and ground state.", "The gap in r²SCAN is typically 20 to 30% too narrow, by our tests."], "caution": "Some of these results are doubtful; see the notes after them.", "structure": {"cell": {"a": 8.21}, "sites": [["Ba", "8c", 0.25, 0.25, 0.25], ["Os", "4a", 0, 0, 0], ["O", "24e", 0.225, 0, 0]], "relaxed_in": "r²SCAN", "starting_structure": "a calculated one, made by putting other elements into a structure from the Materials Project or the Crystallography Open Database and relaxing it with the learned potential PET-OMat"}, "values": {"refractive_index_at_long_wavelengths": 2.39, "electronic_permittivity": 5.73, "refractive_index_at_589_nm": 2.68, "abbe_number": null, "onset_of_direct_absorption_at_1_per_μm_eV": 2.6, "onset_above_band_gap_eV": 0.36, "onset_of_direct_absorption_at_10_per_μm_eV": 2.78, "direct_absorption_at_589_nm_per_μm": 0, "efficiency_of_an_ideal_solar_cell_0.5_μm_thick_by_direct_absorption_percent": 10.5}, "ground_state": {"method": "r²SCAN", "program": "dft", "energy_above_hull_meV_per_atom": 42, "magnetic_order": "none"}, "notes_on_the_results": {"notes": ["Every transition is moved up by 0.86 eV, which makes the least direct gap 2.28 eV, as in HSE06. The band gap in HSE06 is 2.24 eV, and without phonons nothing is absorbed between the two.", "The transition across r²SCAN's least direct gap, at X, is forbidden or nearly so: its Kane energy 2|p|²/m is under 0.01 eV. The first transition at that point whose mean Kane energy is 1 eV or more lies 1.97 eV higher.", "Direct absorption that is under 1 per μm, but can still matter in a thick piece, begins at the least direct gap of 2.28 eV.", "Up to 9 eV, the mean ε₂, smoothed by 0.1 eV, has peaks of 7.4 at 3.2 eV, 12 at 4.2 eV and 4.8 at 4.9 eV.", "The index rises by 0.3898 from 656 to 486 nm, for an Abbe number of 4.3, which doesn't count, since the crystal absorbs at or near those wavelengths.", "Sunlight (AM1.5G) offers 10.0 mA/cm² above the band gap of 2.24 eV, of which a film 500 nm thick on a mirror, with no reflection at its front, absorbs 6.0. With only the radiative loss of a perfect absorber with that gap, a film's efficiency would be 10.5%.", "The remaining notes are on the crystal's structure and ground state.", "The crystal lies 42 meV per atom above another structure of this formula, one from our own calculations in space group P-3m1."]}, "run_times": {"this_property": ["HSE06 single point with band energies (9 atoms, 5×5×5 k-mesh, bands at 3 k-points): 12 s on 16 vCPUs (AMD EPYC).", "r²SCAN single point with independent-particle optics (9 atoms, 5×5×5 k-mesh, 81 bands, k·p interpolation between the k-points): 16 s on 4 vCPUs (Intel Xeon).", "r²SCAN single point with independent-particle optics (9 atoms, 5×5×5 k-mesh, 1 k-point for the optics, 28 empty bands): 8 s on 4 vCPUs (Intel Xeon).", "Together these used 4.8 vCPU-minutes."]}}